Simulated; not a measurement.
{"formula": "HfVF6", "space_group": "C2/m", "property": "magnetic ground state among collinear orders", "method": {"name": "r²SCAN+U (U = 1 eV on V)", "program": "dft", "known_error": "On oxides and halides with a U in our tests, it told rightly whether a magnet has a net moment or is an antiferromagnet in 158 of 184, missed measured ordered moments by 0.3 μB on average, and gave an order to 10 of 11 that really have none. Its competing phases and elements may have used any of our builds. Put on one zero, their energies agreed within 0.13 meV per atom in nine of ten, but about one magnetic run in fifty ended in another state."}, "notes": ["The moments are spins alone, and a site's is that within a sphere whose radius is about 0.4 of its atom's shortest bond.", "The values with spin–orbit coupling rest on a further run, with no atom moved and the spins started along c. All the others leave it out.", "In our tests on five chlorides and bromides, the gap in r²SCAN with a U was up to 1.5 eV too narrow. We have tested no fluoride, whose gap may be several eV too narrow."], "caution": "Some of these results are doubtful; see the notes after them.", "values": {"magnetic_order": "antiferromagnetic", "kind_of_order_is_decided_in_this_method": true, "net_moment_μB_per_formula_unit": 0.0, "site_moments_μB": {"V": [2.28, -2.28]}, "with_spin_orbit": {"sizes_of_spin_moments_μB": {"V": 2.28}}, "without_it_on_the_same_k_points": {"sizes_of_spin_moments_μB": {"V": 2.28}}, "list_of_orders": [{"order": "the ground state's order (spins opposed in all of the V–V pairs at 5.69 Å, half at 5.71 Å and all at 5.76 Å)", "energy_meV_per_magnetic_atom": -1.7}, {"order": "spins opposed in none of the V–V pairs at 5.69 Å, half at 5.71 Å and all at 5.76 Å", "energy_meV_per_magnetic_atom": -1.6}, {"order": "spins opposed in all of the V–V pairs at 5.69 Å, half at 5.71 Å and none at 5.76 Å", "energy_meV_per_magnetic_atom": -1.6}, {"order": "spins opposed in none of the V–V pairs at 5.69 Å, all at 5.71 Å and none at 5.76 Å", "energy_meV_per_magnetic_atom": -1.5}, {"order": "parallel spins", "energy_meV_per_magnetic_atom": 0}]}, "structure": {"cell": {"a": 9.853, "b": 5.761, "c": 5.687, "beta": 125.25}, "sites": [["Hf", "2a", 0, 0, 0], ["V", "2d", 0, 0.5, 0.5], ["F", "4i", 0.2454, 0, 0.1891], ["F", "8j", 0.0281, 0.2454, 0.2737]], "relaxed_in": "r²SCAN+U (U = 1 eV on V)", "starting_structure": "a calculated one from the Alexandria database"}, "ground_state": {"method": "r²SCAN+U", "program": "dft", "energy_above_hull_meV_per_atom": 0}, "notes_on_the_results": {"notes": ["By their coarse meshes of k-points, the list's energies can be several meV off.", "Spins are opposed in all of the V–V pairs at 5.69 Å and in half at 5.71 Å. The spins form alternating (1 1 −1) layers, 4.0 Å apart.", "This is the lowest state found from seven collinear starts. The list's distances and energies, per V, are from rougher runs with fewer k-points, on the structure relaxed from parallel spins. With the full k-points, and relaxed only where that promised a gain, this state lies 1.7 meV per V below parallel spins. Relaxing this order promised next to no gain, so its structure is the one to which the parallel start relaxed. The list leaves out the state without moments, which lies at +3290."]}}